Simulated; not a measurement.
{"formula": "KCaRhCl6", "space_group": "P-31c", "property": "spin–orbit splittings at the band edges", "method": {"name": "r²SCAN with spin–orbit coupling", "program": "dft", "known_error": "In our tests on 11 semiconductors with no atom heavier than tellurium, r²SCAN's split-off energies were typically 5% under the measured ones (in Carrier and Wei, arXiv:cond-mat/0403409), while its gaps are usually too narrow, and its spin splittings have had only one test against measurement (Sakano et al., arXiv:1205.3005)."}, "notes": ["The bands, and so the gap, were made self-consistent with spin–orbit coupling, with no atom moved.", "The crystal has an inversion, which with time reversal keeps every level twofold, so no band's spins are split.", "Coordinates of k are in the reciprocal axes of the conventional cell.", "The remaining notes are on the crystal's structure and ground state.", "In our tests on compounds of Rh, Ir, Pd, Pt or Au with oxygen or a halogen, the gap in r²SCAN+rVV10 was typically 30 to 50% narrower than HSE06's, which may itself be too wide."], "structure": {"cell": {"a": 6.645, "c": 12.974}, "sites": [["K", "2b", 0, 0, 0], ["Ca", "2c", "1/3", "2/3", 0.25], ["Rh", "2d", "2/3", "1/3", 0.25], ["Cl", "12i", 0.0419, 0.3858, 0.6428]], "relaxed_in": "r²SCAN+rVV10", "starting_structure": "a calculated one from the Alexandria database"}, "values": {"r²SCAN_gap_without_the_coupling_eV": 2.31, "r²SCAN_gap_with_the_coupling_eV": 2.27, "valence_top_at": "near k = (0.5, −0.25, 0.33)", "conduction_bottom_at": "M", "valence_spin_splitting_meV": 0, "valence_spin_splitting_coefficient_α_eV_Å": 0, "conduction_spin_splitting_meV": 0, "conduction_spin_splitting_coefficient_α_eV_Å": 0}, "ground_state": {"method": "r²SCAN+rVV10", "program": "dft", "energy_above_hull_meV_per_atom": 45, "magnetic_order": "none"}, "notes_on_the_results": {"notes": ["Without the coupling, neither edge is a threefold level that lies clear of the other bands, so no split-off energy is given."]}, "run_times": {"this_property": ["r²SCAN single point, 2 runs (18 atoms): 7 s (32 k-points) and 13 s (108 k-points) on 4 vCPUs (AMD EPYC).", "r²SCAN single point with band energies, 2 runs (18 atoms, 32 k-points): 12 s (bands at 43 k-points) and 16 s (bands at 31 k-points) on 16 vCPUs (Intel Xeon).", "r²SCAN+SOC single point with band energies (18 atoms, 32 k-points, with a search for the band edges over many further k-points): 24 s on 16 vCPUs (Intel Xeon).", "Together these used 15 vCPU-minutes."]}}